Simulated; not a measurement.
{"formula": "Hf3Fe2Ir", "space_group": "P4/mmm", "property": "magnetocrystalline anisotropy and orbital moments", "method": {"name": "r²SCAN with spin–orbit coupling, in the projected form, by second variation, summed by tetrahedra", "program": "dft", "known_error": "On 20 ferromagnetic metals in our tests, given their measured structures and orders, it had the measured easy direction for 16 and the anisotropy constant within a factor of two for 10, but another order can reverse its sign. r²SCAN has no unique form for spins that can tilt. On 60 random magnets with small cells, in the DFT code but with smearing, older PAW data and coarser k-meshes, the spin–orbit part in its multicollinear form, which we trust less, differed from the projected form's by a median of 21%, and had the other sign for 6. In the projected form, second variation came within 10% of self-consistent runs for 56 of the 58 of those that had both."}, "notes": ["With so heavy an element, second variation can be a third off a self-consistent result.", "The anisotropy is for 0 K, and includes the dipolar energy. We haven't tested the orbital moments against measurements.", "An element's sites are numbered as they come in the structure.", "The remaining notes are on the crystal's structure and ground state.", "r²SCAN puts the magnetic metals Cr, Fe and Co too low in energy beside many of their compounds, so one that has been made can seem unstable, most of all where that element is among its competing phases.", "r²SCAN can give a metal moments that are too large, or that the real one lacks, and can choose the wrong order."], "values": {"anisotropy_constant_MJ_per_m3": -1.29, "anisotropy_energy_meV_per_magnetic_atom": -0.39, "easy_plane_at_right_angles_to": "c", "direction_is_clear_of_the_k_point_error": true, "spin_magnetisation_T": 0.13, "orbital_moments_μB": {"spins along c": {"Hf1": -0.037, "Hf2": -0.017, "Fe": 0.028}, "spins along a": {"Hf1": -0.036, "Hf2": -0.026, "Fe": 0.023}}}, "structure": {"cell": {"a": 3.172, "c": 9.668}, "sites": [["Hf", "1a", 0, 0, 0], ["Hf", "2g", 0, 0, 0.3224], ["Fe", "2h", 0.5, 0.5, 0.1676], ["Ir", "1d", 0.5, 0.5, 0.5]], "relaxed_in": "r²SCAN", "starting_structure": "a calculated one from the Alexandria database"}, "ground_state": {"method": "r²SCAN", "program": "dft", "energy_above_hull_meV_per_atom": 85, "magnetic_order": "ferromagnetic"}, "notes_on_the_results": {"notes": ["Spin–orbit coupling is added to the collinear state by second variation. In r²SCAN the spin moments within atomic spheres are Hf1 −0.34, Hf2 −0.20, Fe 1.33 μB. The magnetic atoms are taken to be those of Fe.", "The spins lie in the plane at right angles to c. Along c they cost 0.392 meV per magnetic atom more, so K = −1.29 MJ/m³, to within about 0.08 from the k-points and how they are summed.", "In meV per magnetic atom, the energy along a less that along c is made of −0.380 from spin–orbit coupling in second variation with smearing, −0.009 from removing the smearing and −0.003 from the dipolar fields between the atoms (without a sample's shape). Half the change in each element's spin–orbit energy is Hf −0.275, Fe +0.019, Ir −0.090. That splits what two elements cause together equally between them, and would add up to the first part if second order were exact.", "Orbital moments are means over a site's atoms, projected on orthogonalised (Löwdin) atomic orbitals, in second variation, and positive where parallel to the atom's spin.", "The anisotropy field 2|K|/M would be 25.7 T, but no field, magnetic hardness or energy product is given as a value where μ₀M is under 0.2 T.", "The dipolar part is summed over the spin density of the run without spin–orbit coupling. It leaves out each atom's field on itself, taking an atom to be all the points that lie nearest to it.", "In its projected form, r²SCAN sees the spin density only along the direction that is being tested, so a tilt of the spins away from that direction has no exchange field.", "The finest k-mesh has 11,664 points. The directions' energies are summed on it by tetrahedra, which have no smearing but converge more slowly with the k-mesh. The density, the spin and orbital moments and the elements' shares have a Gaussian smearing of 0.1 eV. The PAW data and the cutoff, of 627 eV, are the defaults of the DFT code."]}, "run_times": {"this_property": ["r²SCAN single point (6 atoms, 432 k-points, spin-polarised): 66 s on 4 vCPUs (Intel Xeon).", "NumPy and SciPy, dipolar sum over the spin density: 6 s on 4 vCPUs (Intel Xeon).", "r²SCAN single point with force-theorem magnetic anisotropy, continued from the converged state, 2 runs (6 atoms, 432 k-points, spin-polarised): 6.0 min (3,456-point k-mesh for the non-self-consistent bands) and 14 min (11,664-point k-mesh for the non-self-consistent bands) on 4 vCPUs (Intel Xeon).", "Together these used 84 vCPU-minutes."]}}